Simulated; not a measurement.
{"formula": "TaFe2Ru", "space_group": "F-43m", "property": "orbital make-up of the electronic states", "method": {"name": "r²SCAN, with Löwdin's projections of the states", "program": "our DFT code", "known_error": "In our tests on 61 crystals, our DFT code and VASP agreed within 0.05 eV on a centre and 1 point on a share nine times in ten, but another choice of orbitals often changes a share by 10 to 60% of itself, and typically moves a centre by 0.1 eV, or by 0.3 for an early metal's d and 0.7 for a metal's p."}, "notes": ["Our DFT code projects the states on free atoms' orbitals, made orthogonal by Löwdin's method, and our own script averages over energy, so counts and shares are approximate.", "A shell's centre is the mean energy of the middle 80% of its filled states, over all its element's atoms, and its marks are the means around their 10% and 90% points. Its count includes its share of the bonds, so a formally empty shell has one too.", "Energies are from the Fermi level, and states are counted down to −12 eV, or −17 for Ta 5d. A shell may have gaps between its marks, so its centre is a mean and needn't be a level. Weight in a distant band can pull a mark far out, and the centre too.", "Densities of states are of both spins, and are converged to about 5%, except beside narrow peaks and in dips. Those at the Fermi level are averaged over about 0.1 eV, so beside a steep edge they take in its tail.", "The rest of the states lies in shells that aren't named, such as most elements' outer s, or in no orbital, as between the atoms. Most metals' empty p shells aren't projected on, so their neighbours' counts and shares take in part of that weight.", "These states are calculated without spin–orbit coupling, which would split Ta 5d.", "The remaining notes are on the crystal's structure and ground state.", "r²SCAN puts the magnetic metals Cr, Fe and Co too low in energy beside many of their compounds, so one that has been made can seem unstable, most of all where that element is among its competing phases.", "r²SCAN can give a metal moments that are too large, or that the real one lacks, and can choose the wrong order."], "values": {"filled_shells": {"Ta 5d": {"electrons_per_atom": 4.0, "centre_eV": -3.19, "lower_mark_eV": -5.3, "upper_mark_eV": -1.1}, "Fe 3d": {"electrons_per_atom": 6.7, "centre_eV": -2.79, "lower_mark_eV": -4.9, "upper_mark_eV": -1.0}, "Ru 4d": {"electrons_per_atom": 7.4, "centre_eV": -3.17, "lower_mark_eV": -5.2, "upper_mark_eV": -1.3}}, "states_at_the_fermi_level_per_eV_per_atom": 0.28, "mean_states_per_eV_per_atom_in_ranges_from_the_fermi_level": {"−1.5 to 0 eV": 0.94, "−0.3 to 0 eV": 0.27, "0 to 0.3 eV": 0.41, "0 to 1.5 eV": 1.02}, "shares_at_the_fermi_level_percent": {"Fe 3d": 34, "Ta 5d": 26, "Ru 4d": 14, "the rest": 26}, "states_at_the_fermi_level_per_eV_per_atom_of_its_element": {"Ta 5d": 0.29, "Fe 3d": 0.19, "Ru 4d": 0.15}}, "structure": {"cell": {"a": 6.038}, "sites": [["Ta", "4a", 0, 0, 0], ["Fe", "4b", 0.5, 0.5, 0.5], ["Fe", "4c", 0.25, 0.25, 0.25], ["Ru", "4d", 0.75, 0.75, 0.75]], "relaxed_in": "r²SCAN", "starting_structure": "a calculated one from the Open Quantum Materials Database"}, "ground_state": {"method": "r²SCAN", "program": "our DFT code", "energy_above_hull_meV_per_atom": 66, "magnetic_order": "ferromagnetic"}, "notes_on_the_results": {"notes": ["Within 1.5 eV of the Fermi level the density of states, per eV and atom and averaged over about 0.1 eV, is highest (1.76) at −1.25 eV. Within 1.5 eV of the Fermi level it is lowest (0.20) at −0.10 eV."]}, "run_times": {"this_property": ["Our DFT code, r²SCAN single point with density of states (4 atoms, 10×10×10 k-mesh, 19×19×19 k-mesh for the density of states, spin-polarised): 45 s on 4 vCPUs (AMD EPYC)."]}}